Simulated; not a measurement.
{"formula": "LiEuPSe4", "space_group": "Ama2", "property": "the band gap in LAK, TASK, mTASK or HLE17, semilocal stand-ins for a hybrid", "method": {"name": "a meta-GGA made for gaps, starting from the crystal as relaxed in r²SCAN+rVV10", "program": "VASP 6.6.1", "settings": {"functional": "mTASK"}, "in_general": "Each meta-GGA is self-consistent on the ground state's structure and magnetic order, without spin–orbit coupling. Against measured gaps, our mean signed errors for s–p semiconductors and for insulators over 4.5 eV were: TASK +0.1 and −0.5 eV, mTASK +0.4 and +0.5, LAK −0.2 and −2.4, HLE17 −0.3 and −1.7, and r²SCAN −0.6 and −2.5. All were low for oxides with empty d shells, and TASK averaged −0.7 in oxides and fluorides. VASP gives the levels, and our own scripts find the band edges. Any check in GPAW calls Libxc through a wrapper of our own for LAK and HLE17, and makes some of its PAW files afresh."}, "values": {"band_gap_in_mTASK_in_eV": null, "excess_of_the_least_direct_gap_over_the_band_gap_in_mTASK_in_eV": null}, "structure": {"cell": {"a": 9.756, "b": 9.84, "c": 7.331}, "sites": [["Li", "4a", 0, 0, 0], ["Eu", "4a", 0, 0, 0.4737], ["P", "4b", 0.25, 0.2097, 0.9842], ["Se", "4b", 0.25, 0.0231, 0.1605], ["Se", "4b", 0.25, 0.3909, 0.1619], ["Se", "8c", 0.0594, 0.209, 0.8175]], "relaxed_in": "r²SCAN+rVV10", "starting_structure": "a calculated one from the Materials Project"}, "notes_on_the_results": {"notes": ["Band gap in mTASK, by VASP, on the structure and in the magnetic order that r²SCAN+rVV10 gave: not settled, since the electrons did not reach self-consistency. VASP's last run ended with a residual of 0.0625 in the density, where under 0.02 is needed."]}, "run_times": {"this_calculation": ["VASP, mTASK ground state and band-edge search, including its r²SCAN start, with its SCF unconverged (28 atoms, 36 k-points, spin-polarised): 5.8 h on 16 vCPUs (AMD EPYC)."]}}